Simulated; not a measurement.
{"formula": "SnTe2", "space_group": "P2_1/m", "property": "Seebeck coefficient against doping and temperature", "of": {"carriers": "holes"}, "method": {"name": "Boltzmann equation at a constant relaxation time, on r²SCAN's bands with spin–orbit coupling and without rVV10", "program": "The DFT code and BoltzTraP2 26.3.1", "known_error": "In our tests on six undoped semimetals at 300 K, it had the wrong sign in four, and missed the measured coefficients by 9 to 177 μV/K. In later tests with the DFT code on ScAs and WSi₂, whose bands overlap by over 1 eV, it had the right signs, and missed their small coefficients by up to 7 μV/K. Our only test on a doped crystal whose bands overlap by over 0.1 eV in r²SCAN was Cu₃SbSe₄, which is really a semiconductor, and there it missed measured coefficients by up to 340 μV/K."}, "notes": ["BoltzTraP2 interpolated the bands from 821 k-points that symmetry leaves distinct, and misses further points near the edges by about 15 meV.", "Each mass is that of one parabolic band with as many holes and the same conductivity or Seebeck coefficient. Those are of the holes alone, and count the undoped crystal's own among them.", "The values without an axis are for grains of all orientations side by side. In so low a symmetry the axes are the conductivity's principal ones, which are found anew at each doping and temperature.", "While one sign of carrier conducts, the coefficient depends on how the relaxation time changes with energy, and not on its length. The second set of values has scattering in proportion to the density of states, which in doped crystals missed measurements by more, nearly always falling short, and sometimes had the wrong sign. Among undoped semimetals it had the measured sign in CoSi, NbP, NbAs, TaAs and ScAs, but on r²SCAN's bands not in Fe₂VAl.", "Doping only moves the Fermi level in the static crystal's bands, which is crude at 10²¹ per cm³. Phonon drag and polarons are left out, and whether the crystal can be so doped or so heated isn't calculated."], "caution": "Some of these results are doubtful; see the notes after them.", "values": {"seebeck_coefficient_microvolt_per_K": null}, "structure": {"cell": {"a": 6.234, "b": 4.261, "c": 7.416, "beta": 100.94}, "sites": [["Sn", "2e", 0.0328, 0.25, 0.237], ["Te", "2e", 0.2659, 0.25, 0.9255], ["Te", "2e", 0.6748, 0.25, 0.5383]], "relaxed_in": "r²SCAN+rVV10", "starting_structure": "a calculated one from the Open Quantum Materials Database"}, "ground_state": {"method": "r²SCAN+rVV10", "program": "dft", "energy_above_hull_meV_per_atom": 48, "magnetic_order": "none"}, "notes_on_the_results": {"notes": ["The interpolation misses further points near the edges by about 15 meV, which is more than our check allows. So the figures are only a guide, and aren't counted as this crystal's values.", "The undoped crystal's own electrons and holes change the coefficient by 10 μV/K or more up to 10²⁰ per cm³ at 300 K, up to 10²¹ at 600 K and up to 10²¹ at 900 K, and the second set's often at heavier doping and lower temperature too. Those values hang on the overlap, and on giving electrons and holes the same relaxation time. r²SCAN can close a real gap.", "The bands have an overlap of 0.36 eV, against an overlap of 0.44 eV without spin–orbit coupling. A narrow gap or an overlap can change much with the method, and these results with it.", "Within 0.3 eV of their top, the valence bands have maxima at a point near k = (0.35, 0.25, −0.23) (4 valleys), at a point near k = (0.38, 0.26, −0.33) (4 valleys, 0.03 eV lower) and at a point near k = (0.13, 0, 0.4) (2 valleys, 0.20 eV lower). Here k is in the reciprocal axes of the conventional cell. Valleys with a barrier of under 15 meV between them count as one.", "If the real crystal has a gap, even HSE06 may leave it too narrow or closed, since the structure was relaxed without one, which can move the bonds that set it.", "The undoped values hang on the overlap, and the coefficient above all on the assumption that electrons and holes have the same relaxation time. At 600 and 900 K the two sets disagree even in its sign, so the bands alone don't settle it.", "The highest power factor is sought among the dopings of 10¹⁷ to 10²¹ per cm³ that give the coefficient the carriers' own sign, and leave the Fermi level within 0.5 eV of the overlap. At 900 K it is still rising at one of those limits. At 300, 600 and 900 K its coefficient is under 100 μV/K in size, so the carriers' own conduction of heat would leave a poor thermoelectric.", "The remaining notes are on the crystal's structure and ground state.", "Another structure of this formula, one built by analogy with a form of SnS₂, in space group P6_3mc, lies 5 meV per atom below the crystal."]}, "run_times": {"this_property": ["r²SCAN single point, 2 runs (6 atoms): 8 s (48 k-points) and 37 s (448 k-points) on 4 vCPUs (Intel Xeon).", "r²SCAN single point with band energies, 2 runs (6 atoms, 240 k-points): 18 s (bands at 335 k-points) and 23 s (bands at 1,058 k-points) on 16 vCPUs (Intel Xeon).", "r²SCAN single point with band energies, 2 runs (6 atoms, 240 k-points, bands at 40 k-points): 16 to 19 s each on 4 vCPUs (Intel Xeon).", "r²SCAN+SOC single point with band energies, 4 runs (6 atoms, 280 k-points): from 25 s (bands at 56 k-points) to 47 s (bands at 264 k-points) on 16 vCPUs, summing to 2.4 min.", "BoltzTraP2, band interpolation and Boltzmann transport (6 atoms, 6 bands, 821 irreducible k-points): 26 s on 4 vCPUs (Intel Xeon).", "BoltzTraP2, band interpolation and search for valleys (6 atoms, 6 bands, 821 irreducible k-points): 31 s on 4 vCPUs (Intel Xeon).", "Together these used 59 vCPU-minutes."]}}